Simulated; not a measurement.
{"formula": "Pd2CuAu", "space_group": "R-3m", "property": "orbital make-up of the electronic states", "method": {"name": "r²SCAN, with Löwdin's projections of the states", "program": "our DFT code", "known_error": "In our tests on 61 crystals, our DFT code and VASP agreed within 0.05 eV on a centre and 1 point on a share nine times in ten, but another choice of orbitals often changes a share by 10 to 60% of itself, and typically moves a centre by 0.1 eV, or by 0.3 for an early metal's d and 0.7 for a metal's p."}, "notes": ["Our DFT code projects the states on free atoms' orbitals, made orthogonal by Löwdin's method, and our own script averages over energy, so counts and shares are approximate.", "A shell's centre is the mean energy of the middle 80% of its filled states, over all its element's atoms, and its marks are the means around their 10% and 90% points. Its count includes its share of the bonds, so a formally empty shell has one too.", "Energies are from the Fermi level, and states are counted down to −12 eV. A shell may have gaps between its marks, so its centre is a mean and needn't be a level. Weight in a distant band can pull a mark far out, and the centre too.", "Densities of states are of both spins, and are converged to about 5%, except beside narrow peaks and in dips. Those at the Fermi level are averaged over about 0.1 eV, so beside a steep edge they take in its tail.", "The rest of the states lies in shells that aren't named, such as most elements' outer s, or in no orbital, as between the atoms. Most metals' empty p shells aren't projected on, so their neighbours' counts and shares take in part of that weight.", "These states are calculated without spin–orbit coupling, which would split Au 5d."], "caution": "The crystal's structure or ground state is in some doubt; see the notes after the results.", "values": {"filled_shells": {"Pd 4d": {"electrons_per_atom": 9.4, "centre_eV": -2.37, "lower_mark_eV": -4.6, "upper_mark_eV": -0.6}, "Cu 3d": {"electrons_per_atom": 9.8, "centre_eV": -2.05, "lower_mark_eV": -3.6, "upper_mark_eV": -0.8}, "Au 5d": {"electrons_per_atom": 9.7, "centre_eV": -4.18, "lower_mark_eV": -6.1, "upper_mark_eV": -1.6}}, "states_at_the_fermi_level_per_eV_per_atom": 0.51, "mean_states_per_eV_per_atom_in_ranges_from_the_fermi_level": {"−1.5 to 0 eV": 1.8, "−0.3 to 0 eV": 0.73, "0 to 0.3 eV": 0.36, "0 to 1.5 eV": 0.3}, "shares_at_the_fermi_level_percent": {"Pd 4d": 71, "Cu 3d": 8, "Au 5d": 3, "the rest": 18}, "states_at_the_fermi_level_per_eV_per_atom_of_its_element": {"Pd 4d": 0.73, "Cu 3d": 0.16, "Au 5d": 0.067}}, "structure": {"cell": {"a": 2.789, "c": 26.429}, "sites": [["Pd", "6c", 0, 0, 0.2563], ["Cu", "3a", 0, 0, 0], ["Au", "3b", 0, 0, 0.5]], "relaxed_in": "r²SCAN", "starting_structure": "a calculated one from the Alexandria database"}, "ground_state": {"method": "r²SCAN", "program": "our DFT code", "energy_above_hull_meV_per_atom": 45, "magnetic_order": "none"}, "notes_on_the_results": {"notes": ["Within 1.5 eV of the Fermi level the density of states, per eV and atom and averaged over about 0.1 eV, is highest (2.54) at −1.45 eV. Within 1.5 eV of the Fermi level it is lowest (0.27) at the upper end of that range.", "The remaining notes are on the crystal's structure and ground state.", "Another structure of this formula, one from Alexandria in space group P4/mmm, lies 33 meV per atom below the crystal."]}, "run_times": {"this_property": ["Our DFT code, r²SCAN single point with density of states (4 atoms, 15×15×15 k-mesh, 27×27×27 k-mesh for the density of states): 34 s on 16 vCPUs (Intel Xeon)."]}}